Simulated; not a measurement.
{"formula": "Ta2NiS6", "space_group": "C2/m", "property": "plasma frequency and Fermi velocity", "method": {"name": "r²SCAN+rVV10", "program": "The DFT code and BoltzTraP2 26.3.1", "known_error": "In our tests on 28 metals, its plasma frequencies missed the measured ones by 13% in the median and were mostly too high, most of all in the magnets Fe and FeSn, at 1.7 and 2.6 times the measured."}, "notes": ["BoltzTraP2 interpolated the bands from 908 irreducible k-points. The sums over the Fermi surface are at 300 K, without spin–orbit coupling. The plasma frequency is Drude's, unscreened. All electrons are taken to have one mean free path λ, which isn't calculated. Correlations that make electrons heavier are left out."], "caution": "Some of these results are doubtful; see the notes after them.", "structure": {"cell": {"a": 11.937, "b": 3.279, "c": 9.891, "beta": 117.78}, "sites": [["Ni", "2a", 0, 0, 0], ["Ta", "4i", 0.3177, 0, 0.71], ["S", "4i", 0.0077, 0, 0.2266], ["S", "4i", 0.2069, 0, 0.1184], ["S", "4i", 0.3412, 0, 0.4616]], "relaxed_in": "r²SCAN+rVV10", "starting_structure": "a calculated one, made by putting other elements into a structure from the Materials Project or the Crystallography Open Database and relaxing it with the learned potential PET-OMat"}, "values": {"plasma_frequency_eV": 1.36, "rms_fermi_velocity_1e5_m_per_s": 2.97, "resistivity_times_mean_free_path_1e-16_ohm_m2": 89.9, "lowest_plasma_frequency_eV": 0.2, "highest_plasma_frequency_eV": 2.2, "resistivity_times_mean_free_path_along_best_axis_1e-16_ohm_m2": 35.9, "resistivity_times_mean_free_path_along_worst_axis_1e-16_ohm_m2": null}, "ground_state": {"method": "r²SCAN+rVV10", "program": "dft", "energy_above_hull_meV_per_atom": 0, "magnetic_order": "none"}, "notes_on_the_results": {"notes": ["The plasma frequency is 2.20 eV along b, 0.80 at 11° from the normal to the ab plane and 0.20 at 11° from a, with a root mean square of 1.36. On their own k-mesh, these sums have 0.15 states per eV and atom at the Fermi level.", "The resistivity times λ is 35.9 × 10⁻¹⁶ Ω m² along b, 198 at 12° from the normal to the ab plane and 2200 at 12° from a, with a harmonic mean of 89.9. A product of over 999 isn't given as a value, since it is only rough, and the k-mesh's noise can make it far too low.", "A plasma frequency under 0.2 eV may be mostly the k-mesh's noise.", "In this method it has few carriers, whose number rests on a slight overlap of the bands, so these figures are only rough."]}, "run_times": {"this_property": ["r²SCAN+rVV10 single point with band energies, 5 runs (9 atoms, 288 k-points): from 8 s (bands at 125 k-points) to 19 s (bands at 908 k-points) on 16 vCPUs (AMD EPYC), summing to 58 s.", "BoltzTraP2, band interpolation and Boltzmann transport, 3 runs (9 atoms, 3 bands): from 3 s (125 irreducible k-points) to 4 s (908 irreducible k-points) on 4 vCPUs (Intel Xeon), summing to 10 s.", "Together these used 16 vCPU-minutes."]}}